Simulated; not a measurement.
{"formula": "NaCl", "space_group": "Fm-3m", "property": "the elastic constants, and the bulk, shear and Young's moduli, in HSE06+D3", "method": {"name": "small strains in HSE06, starting from the crystal as relaxed in HSE06+D3", "program": "dft", "run_in": "HSE06+D3", "as_run": ["The DFT code strained the relaxed crystal in HSE06+D3. Its stresses are corrected for a coarse k-mesh by runs of r²SCAN+rVV10."], "in_general": "The crystal is relaxed in HSE06, with D3 dispersion if its ground state is in HSE06+D3 or has layers, chains or molecules, and strained slightly along each independent direction, in its magnetic order. Each cell's atoms are relaxed on a coarse k-mesh, and r²SCAN's change of stress on a fine one corrects for that, except in magnetic, correlated or nearly gapless insulators. The moduli are Hill's means at 0 K. The DFT code relaxes the crystal and each strained cell's atoms, and gives the stresses. Our own scripts combine them and fit the constants."}, "notes": ["The DFT code strained the relaxed crystal in HSE06+D3. Its stresses are corrected for a coarse k-mesh by runs of r²SCAN+rVV10."], "structure": {"cell": {"a": 5.518}, "sites": [["Na", "4a", 0, 0, 0], ["Cl", "4b", 0.5, 0.5, 0.5]], "relaxed_in": "HSE06+D3", "starting_structure": "a measured one from the Crystallography Open Database"}, "values": {"bulk_modulus_in_HSE06+D3_in_GPa": 30, "shear_modulus_in_HSE06+D3_in_GPa": 18, "Young's_modulus_in_HSE06+D3_in_GPa": 46}, "notes_on_the_results": {"notes": ["Elastic constants in GPa (atoms relaxed under strains of about 1%): C₁₁ = 68.5, C₁₂ = 11.1, C₄₄ = 13.5.", "A polycrystal, by Hill's mean: bulk modulus 30.3 GPa, shear modulus 18.4 GPa, Young's modulus 45.9 GPa, Poisson's ratio 0.25.", "Held at the hybrid's lattice and not its own, and with its atoms relaxed, r²SCAN+rVV10 gives a bulk modulus of 33.4 GPa and a shear modulus of 19.3 GPa."]}, "run_times": {"this_calculation": ["r²SCAN+rVV10 relaxation in a fixed cell for the elastic constants, 3 runs (2 atoms, 432 k-points, 1 step): 3 to 4 s each on 4 vCPUs (Intel Xeon), summing to 11 s.", "HSE06+D3 relaxation in a fixed cell for the elastic constants, 2 runs (2 atoms, 4×4×4 k-mesh, 1 step): 2 s each on 16 vCPUs (Intel Xeon).", "r²SCAN+rVV10 single point for the elastic constants, 4 runs (2 atoms): from 2 s (4×4×4 k-mesh) to 2 s (432 k-points) on 4 vCPUs (Intel Xeon), summing to 8 s.", "Together these used 2.3 vCPU-minutes."]}}